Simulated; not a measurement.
{"formula": "Ag2SnTeSe2", "space_group": "Cmc2_1", "property": "surface energy and band edges", "of": {"face": "(0 0 1)", "terminations": ["half a plane of Ag, with Te at 2.50 Å beneath it as cut", "half a plane of Ag, with Sn at 0.34 Å beneath it as cut"]}, "method": {"name": "r²SCAN+rVV10 on a slab", "program": "dft"}, "notes": ["The cut leaves half of one plane on each side, and a face that ends in a whole plane can have very different values.", "The cut breaks 6.2 Ag–Se (2.62 to 2.64 Å), 2.1 Ag–Te (2.80 Å) and 2.1 Sn–Te (2.84 Å) bonds per nm², for the two new faces together.", "The slab's two sides differ, so its energy and stress are their means, and any pair of numbers is in the order of the terminations.", "The slab is bare and stoichiometric. A learned potential (PET-OMat) chose its cut.", "The values leave out spin–orbit coupling.", "The remaining notes are on the crystal's structure and ground state.", "The ground state's two gaps alone don't show whether spin–orbit coupling has inverted the bands.", "r²SCAN+rVV10 puts Cu's and Ag's filled d levels too high, so such a compound's gap is typically 0.6 to 1.1 eV too narrow, and can close."], "caution": "Some of these results are doubtful; see the notes after them.", "values": {"mean_surface_energy_J_per_m2": null, "ionisation_energy_eV": null, "electron_affinity_eV": null}, "structure": {"cell": {"a": 12.781, "b": 7.557, "c": 7.246}, "sites": [["Ag", "8b", 0.1724, 0.1549, 0], ["Sn", "4a", 0, 0.3161, 0.4534], ["Te", "4a", 0, 0.3271, 0.8446], ["Se", "8b", 0.1682, 0.1672, 0.3611]], "relaxed_in": "r²SCAN+rVV10", "starting_structure": "a calculated one from the Alexandria database", "slab": {"atoms": 36, "thickness_A": 21.7, "surface_cell": {"a": 7.42, "b": 7.42, "gamma": 118.8}}}, "ground_state": {"method": "r²SCAN+rVV10", "program": "dft", "energy_above_hull_meV_per_atom": 61, "magnetic_order": "none"}, "notes_on_the_results": {"notes": ["As cut, the slab seems to have an electric field inside, from a polar cut or from charge that passes between its sides, and it wasn't relaxed. Another termination of this face needn't have one. Such a field tilts a slab's levels, and makes its energy depend on its thickness. So its figures are unreliable, and none is given as a value."], "on_the_method": {"known_error": "None applies, since it gives no value."}}, "run_times": {"this_property": ["The learned potential PET-OMat, first guess at the structure, which DFT may not use (12 atoms): 7 s on 4 vCPUs (AMD EPYC).", "The learned potential PET-OMat, screening and relaxations of candidate slabs, 4 runs (at most 128 atoms): from 62 s (1 face) to 3.9 min (12 faces) on 16 vCPUs, summing to 7.4 min.", "r²SCAN+rVV10 relaxation in a fixed cell, 6 runs (12 k-points, cell with vacuum): from 36 s (24 atoms, 7 steps) to 71 s (36 atoms, 8 steps) on 16 vCPUs (AMD EPYC), summing to 5.0 min.", "r²SCAN+rVV10 single point, 12 runs: from 14 s (24 atoms, 9 k-points, cell with vacuum) to 2.3 min (36 atoms, 64 k-points, cell with vacuum) on 16 vCPUs (AMD EPYC), summing to 8.4 min.", "r²SCAN+rVV10 single point, 3 runs: from 27 s (24 atoms, 9 k-points, cell with vacuum) to 42 s (12 atoms, 80 k-points) on 4 vCPUs, summing to 1.7 min.", "r²SCAN+rVV10 single point, 4 runs: from 37 s (12 atoms, 96 k-points) to 1.8 min (36 atoms, 12 k-points, cell with vacuum) on 4 vCPUs (Intel Xeon), summing to 4.1 min.", "r²SCAN+rVV10 single point with band energies, 3 runs (36 atoms, 16 k-points, bands at 16 k-points, cell with vacuum): 56 to 70 s each on 16 vCPUs (AMD EPYC), summing to 3.0 min.", "r²SCAN+rVV10 single point with band energies, 2 runs (12 atoms, bands at 1 k-point): 40 s (60 k-points) and 40 s (64 k-points) on 4 vCPUs (Intel Xeon).", "HSE06 single point with band energies, 2 runs (12 atoms, 60 k-points): 60 s (bands at 2 k-points) and 98 s (bands at 5 k-points) on 16 vCPUs (AMD EPYC).", "HSE06 single point (12 atoms, 60 k-points): 1.8 min on 16 vCPUs (AMD EPYC).", "HSE06 single point, 3 runs (24 atoms, 9 k-points, cell with vacuum): 96 to 98 s each on 16 vCPUs (AMD EPYC), summing to 4.9 min.", "r²SCAN+rVV10 relaxation in a fixed cell (36 atoms, 8 k-points, cell with vacuum, 7 steps): 4.0 min on 4 vCPUs (Intel Xeon 6975P-C).", "Together these used 9.6 vCPU-hours.", "These runs were for 6 cuts of its faces together."]}}